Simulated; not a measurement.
{"material": "amorphous SiO₂/largely crystalline HfO₂ with an oxide layer of 75% Mg and 25% B", "family": "dipole layers between amorphous silica and largely crystalline hafnia", "design": {"dopant": "Mg", "codopant": "B", "share": 25}, "added_cations_1e14_per_cm2": {"B": 1.81, "Mg": 5.44}, "method": "Learned potentials made this structure. NEP89 quenched the two films, and PET-MAD relaxed them, and then, with every mass set to 25 u, melted the middle of the stack at 5000 K, held it at 3200 K for 4.5 ps, cooled it to 1400 K in 9 ps and then to 100 K, and relaxed it. r²SCAN at 500 eV (PAW, Γ point, dipole correction) then relaxed it for up to 12 steps, towards 0.12 eV/Å. Atoms tagged 0 stayed where the potentials put them, and those tagged 2 moved as one body. The undoped stacks' and crystalline oxides' values were calculated beforehand in the DFT code, with the same PAW files. A threshold shift is the vacuum step of a blank, which is the same stack with a layer of HfO₂, less this stack's.", "check_against_measurements": "This method missed its check: for six elements, differences between mean shifts were 0.32 V off, where 0.25 was allowed and predicting no change gives 0.44. That supports a large change's direction, and not its size. The other quantities are unchecked.", "limits": "There is no silicon channel, gate metal or fixed charge, and the layer was put at the interface by hand. The potentials have no explicit long-range electrostatics. PET-MAD's energies favour large dipoles more than r²SCAN's do, so it probably exaggerates differences between layers. The slab's free faces can set its gap. The melt's height is fixed by an assumed volume for each oxide, which the added thickness mostly repeats.", "note": "This is one small glass. Its step scatters from glass to glass by 0.6 to 1.2 V, depending on the layer, so only the mean of many is a prediction. A state's shares are as the DFT code divides it among the atoms, and another division would give other shares.", "zero_of_the_shifts": "The blank only adds HfO₂ to HfO₂, which should shift nothing, yet its vacuum step lies 0.26 ± 0.05 V from that of the stack with no layer, for an unknown cause. So the zero of these shifts is unsure by about that much, and those from the blank were mostly more negative than the measured ones. This layer's mean shift is negative from the blank and positive from the stack with no layer, so the calculation doesn't show which way it moves a threshold.", "threshold_shift_of_all_cells_V": {"mean": -0.248, "standard_error": 0.075, "cells": 127, "mean_from_the_stack_with_no_layer": 0.017}, "r2SCAN": {"vacuum_step_hafnia_less_silica_eV": -2.054, "slab_gap_eV": 3.37, "highest_filled_state_shares": {"O": 0.94, "Si": 0.01, "Hf": 0.0, "Mg": 0.03, "B": 0.02}, "lowest_empty_state_shares": {"O": 0.4, "Si": 0.0, "Hf": 0.6, "Mg": 0.0, "B": 0.0}, "threshold_shift_V": 0.427, "largest_force_left_eV_per_angstrom": 0.088, "dopants": {"B": {"effective_coordination_number": 2.98, "oxygen_bond_angstrom": 1.369, "share_of_its_oxygens_on_Si": 0.17, "share_of_its_oxygens_on_Hf": 0.5}, "Mg": {"effective_coordination_number": 3.9, "oxygen_bond_angstrom": 1.993, "share_of_its_oxygens_on_Si": 0.59, "share_of_its_oxygens_on_Hf": 0.59}}, "Si_O_Si_bridges": 37, "oxygens_on_one_Si": 22, "O_O_bonds": 0}, "structure_from_the_learned_potentials": {"cell_angstrom": [10.5, 10.5, 28.0], "elements": "O O O Si O Si Si Si O O O O O O Si O Si Si O O O O O O Si O Si O O Si Si Si O Si O O O Si Si O O O O O O O O Si O O O Si O Si O O O O O O Si O Si O Si O Si O Si O Si O O O O O O O Hf O O O O O O Hf Hf Hf O Hf O Hf O O Hf O O O O O O O O O O Hf O O Hf O O O O Hf O Hf Hf O O O O Hf O Hf O O Hf O O O Hf Hf O O Hf Hf Hf Hf O Hf Hf O O Hf Mg B Mg O O O Mg O O O O B Mg O O Mg Mg", "tags": "10100011111111100111100011000101010111110011101110101110000000100111000011211211212212221111122212121121122211221111222221211221111121222221222111111111111111111", "positions_angstrom": [[6.401, 7.332, 11.03], [4.009, 0.845, 5.639], [1.396, 1.718, 11.997], [4.506, 9.771, 5.754], [3.148, 3.468, 6.106], [2.521, 4.906, 6.703], [3.05, 5.015, 9.657], [9.11, 2.95, 9.154], [5.08, 9.184, 12.369], [10.253, 6.556, 11.784], [1.588, 6.45, 16.78], [9.518, 0.802, 11.907], [1.692, 5.712, 10.204], [8.644, 10.115, 14.192], [5.992, 1.314, 13.778], [4.399, 2.02, 7.999], [7.486, 9.611, 5.945], [4.041, 2.158, 9.62], [6.882, 10.126, 17.526], [3.023, 3.435, 9.926], [7.726, 9.183, 11.958], [7.993, 0.663, 5.804], [10.472, 0.589, 6.188], [8.596, 8.468, 5.531], [6.173, 8.985, 11.269], [6.55, 5.085, 9.629], [9.773, 7.464, 6.087], [3.448, 8.718, 5.043], [9.188, 4.302, 8.216], [2.498, 2.174, 16.164], [3.411, 1.947, 6.701], [6.549, 3.772, 10.63], [0.634, 7.739, 5.197], [10.377, 2.247, 11.715], [2.069, 1.305, 7.36], [2.162, 7.399, 12.3], [1.035, 8.287, 10.098], [8.27, 0.092, 12.619], [1.151, 6.951, 11.102], [7.935, 3.057, 10.242], [2.666, 6.396, 5.995], [0.243, 10.16, 8.584], [0.58, 8.291, 14.306], [5.41, 2.687, 10.337], [2.222, 2.99, 14.785], [9.349, 5.873, 6.014], [5.952, 9.664, 9.804], [2.019, 8.472, 13.516], [8.935, 8.399, 9.82], [8.902, 1.745, 8.082], [3.415, 0.823, 10.179], [9.834, 4.478, 6.728], [4.22, 5.887, 10.385], [9.038, 5.123, 16.442], [10.379, 2.598, 10.1], [1.863, 9.152, 6.883], [10.144, 7.732, 7.664], [6.03, 9.548, 5.172], [9.42, 3.087, 5.922], [0.948, 4.583, 6.876], [9.185, 1.55, 6.482], [3.348, 5.159, 8.06], [5.667, 6.398, 9.9], [7.209, 9.273, 7.508], [2.166, 7.961, 5.768], [5.976, 10.483, 14.782], [10.253, 8.628, 9.028], [6.945, 1.01, 12.483], [1.078, 0.036, 7.244], [4.611, 9.432, 7.352], [5.838, 8.989, 8.306], [5.655, 7.423, 8.694], [5.135, 7.94, 19.369], [2.164, 9.95, 12.869], [1.665, 4.338, 22.905], [9.516, 3.6, 16.357], [5.814, 4.667, 19.239], [4.104, 0.829, 22.955], [7.666, 0.794, 15.852], [4.737, 6.659, 16.916], [1.7, 2.592, 20.948], [8.347, 3.613, 18.921], [1.664, 0.838, 22.901], [6.917, 7.833, 22.906], [6.866, 7.91, 15.542], [5.542, 4.332, 21.432], [0.294, 4.335, 21.43], [8.21, 6.081, 22.53], [2.906, 4.77, 18.878], [4.338, 6.083, 18.815], [4.546, 1.801, 13.329], [7.837, 5.602, 18.965], [5.717, 0.895, 19.274], [4.107, 4.331, 22.956], [5.541, 0.83, 21.433], [9.355, 0.834, 22.957], [3.24, 8.229, 14.626], [1.702, 9.583, 20.947], [1.66, 9.455, 17.653], [9.358, 4.333, 22.955], [0.136, 7.853, 19.302], [9.453, 8.713, 16.689], [9.673, 2.586, 21.14], [9.632, 5.794, 17.848], [1.253, 2.296, 17.285], [8.208, 9.581, 22.531], [9.678, 9.586, 21.142], [4.425, 2.581, 21.142], [3.357, 9.513, 19.163], [6.449, 4.385, 12.128], [6.952, 6.084, 20.946], [9.676, 6.084, 21.136], [2.622, 0.685, 15.484], [1.082, 6.066, 18.646], [7.514, 7.459, 18.51], [9.829, 2.552, 18.077], [8.207, 2.583, 22.532], [4.427, 9.58, 21.139], [6.953, 9.578, 20.948], [6.916, 4.335, 22.902], [1.666, 7.832, 22.899], [2.649, 1.422, 13.583], [1.703, 6.08, 20.943], [10.308, 9.638, 18.269], [6.663, 1.863, 17.357], [4.427, 6.081, 21.139], [0.291, 0.837, 21.432], [2.753, 7.443, 18.803], [0.037, 0.892, 19.305], [0.553, 4.036, 19.22], [9.17, 8.113, 14.948], [2.437, 2.749, 18.881], [9.358, 7.831, 22.952], [3.032, 0.893, 19.309], [0.294, 7.832, 21.427], [5.545, 7.83, 21.432], [2.958, 6.08, 22.528], [2.957, 2.583, 22.531], [4.107, 7.83, 22.956], [6.141, 8.29, 17.421], [2.958, 9.58, 22.53], [6.95, 2.582, 20.949], [6.914, 0.832, 22.902], [2.713, 8.035, 16.585], [6.12, 5.926, 15.577], [6.671, 5.54, 12.906], [8.474, 7.3, 11.299], [9.919, 3.405, 12.668], [4.243, 9.249, 17.355], [7.0, 2.242, 14.695], [6.547, 2.852, 19.001], [7.434, 5.24, 16.851], [3.639, 2.673, 17.207], [9.36, 6.025, 15.12], [9.293, 0.824, 17.097], [6.338, 0.756, 18.102], [5.335, 8.59, 14.159], [7.926, 6.128, 12.831], [5.726, 6.01, 13.752], [9.613, 5.184, 13.117], [1.924, 10.476, 10.924]]}, "structure_after_r2SCAN": {"cell_angstrom": [10.5, 10.5, 28.0], "elements": "O O O Si O Si Si Si O O O O O O Si O Si Si O O O O O O Si O Si O O Si Si Si O Si O O O Si Si O O O O O O O O Si O O O Si O Si O O O O O O Si O Si O Si O Si O Si O Si O O O O O O O Hf O O O O O O Hf Hf Hf O Hf O Hf O O Hf O O O O O O O O O O Hf O O Hf O O O O Hf O Hf Hf O O O O Hf O Hf O O Hf O O O Hf Hf O O Hf Hf Hf Hf O Hf Hf O O Hf Mg B Mg O O O Mg O O O O B Mg O O Mg Mg", "tags": "10100011111111100111100011000101010111110011101110101110000000100111000011211211212212221111122212121121122211221111222221211221111121222221222111111111111111111", "positions_angstrom": [[6.379, 7.309, 11.016], [4.009, 0.845, 5.639], [1.393, 1.701, 11.927], [4.506, 9.771, 5.754], [3.148, 3.468, 6.106], [2.521, 4.906, 6.703], [3.037, 5.01, 9.649], [9.103, 2.954, 9.141], [5.081, 9.207, 12.319], [10.249, 6.562, 11.778], [1.618, 6.44, 16.654], [9.559, 0.726, 11.779], [1.659, 5.696, 10.167], [8.715, 10.12, 14.105], [6.039, 1.316, 13.661], [4.399, 2.02, 7.999], [7.486, 9.611, 5.945], [4.028, 2.133, 9.609], [6.883, 10.142, 17.399], [3.041, 3.434, 9.933], [7.727, 9.13, 11.946], [7.993, 0.663, 5.804], [10.472, 0.589, 6.188], [8.596, 8.468, 5.531], [6.179, 8.962, 11.238], [6.478, 5.051, 9.599], [9.773, 7.464, 6.087], [3.448, 8.718, 5.043], [9.188, 4.302, 8.216], [2.5, 2.159, 16.012], [3.411, 1.947, 6.701], [6.513, 3.731, 10.59], [0.634, 7.739, 5.197], [10.373, 2.209, 11.657], [2.069, 1.305, 7.36], [2.177, 7.357, 12.258], [1.029, 8.286, 10.086], [8.311, 0.054, 12.527], [1.144, 6.938, 11.073], [7.936, 3.073, 10.234], [2.666, 6.396, 5.995], [0.243, 10.16, 8.584], [0.708, 8.305, 14.335], [5.421, 2.605, 10.306], [2.286, 2.984, 14.635], [9.349, 5.873, 6.014], [5.972, 9.671, 9.792], [2.094, 8.462, 13.441], [8.928, 8.396, 9.817], [8.902, 1.745, 8.082], [3.38, 0.807, 10.164], [9.834, 4.478, 6.728], [4.177, 5.913, 10.382], [9.038, 5.139, 16.316], [10.389, 2.616, 10.063], [1.863, 9.152, 6.883], [10.144, 7.732, 7.664], [6.03, 9.548, 5.172], [9.42, 3.087, 5.922], [0.948, 4.583, 6.876], [9.185, 1.55, 6.482], [3.348, 5.159, 8.06], [5.632, 6.384, 9.887], [7.209, 9.273, 7.508], [2.166, 7.961, 5.768], [6.032, 10.49, 14.678], [10.239, 8.631, 9.019], [7.008, 0.995, 12.385], [1.078, 0.036, 7.244], [4.611, 9.432, 7.352], [5.838, 8.989, 8.306], [5.655, 7.423, 8.694], [5.151, 7.95, 19.24], [2.187, 9.924, 12.768], [1.668, 4.36, 22.768], [9.496, 3.61, 16.224], [5.827, 4.704, 19.1], [4.107, 0.85, 22.818], [7.695, 0.805, 15.729], [4.743, 6.676, 16.794], [1.703, 2.613, 20.812], [8.361, 3.646, 18.811], [1.667, 0.86, 22.765], [6.92, 7.854, 22.769], [6.902, 7.91, 15.433], [5.544, 4.354, 21.295], [0.296, 4.356, 21.293], [8.213, 6.103, 22.393], [2.931, 4.758, 18.781], [4.331, 6.106, 18.684], [4.599, 1.802, 13.217], [7.855, 5.636, 18.843], [5.718, 0.907, 19.139], [4.11, 4.352, 22.819], [5.544, 0.852, 21.296], [9.357, 0.855, 22.821], [3.331, 8.224, 14.521], [1.705, 9.604, 20.811], [1.668, 9.483, 17.555], [9.36, 4.354, 22.818], [0.15, 7.858, 19.177], [9.474, 8.725, 16.595], [9.676, 2.607, 21.003], [9.648, 5.812, 17.708], [1.246, 2.318, 17.122], [8.211, 9.602, 22.394], [9.681, 9.608, 21.005], [4.428, 2.602, 21.005], [3.37, 9.546, 19.018], [6.343, 4.318, 12.089], [6.954, 6.105, 20.809], [9.679, 6.105, 20.999], [2.606, 0.666, 15.343], [1.098, 6.076, 18.506], [7.527, 7.485, 18.395], [9.829, 2.574, 17.935], [8.21, 2.604, 22.396], [4.429, 9.601, 21.003], [6.956, 9.599, 20.812], [6.919, 4.356, 22.765], [1.669, 7.853, 22.762], [2.699, 1.403, 13.436], [1.705, 6.101, 20.806], [10.324, 9.659, 18.169], [6.695, 1.885, 17.236], [4.43, 6.102, 21.002], [0.293, 0.858, 21.295], [2.759, 7.455, 18.665], [0.088, 0.934, 19.181], [0.555, 4.039, 19.073], [9.249, 8.133, 14.854], [2.423, 2.752, 18.736], [9.361, 7.853, 22.815], [3.055, 0.918, 19.217], [0.296, 7.854, 21.29], [5.548, 7.852, 21.296], [2.96, 6.102, 22.391], [2.959, 2.604, 22.394], [4.109, 7.852, 22.819], [6.163, 8.302, 17.288], [2.961, 9.601, 22.393], [6.953, 2.603, 20.812], [6.916, 0.853, 22.765], [2.705, 8.058, 16.448], [6.102, 5.924, 15.472], [6.627, 5.484, 12.822], [8.452, 7.24, 11.245], [9.873, 3.32, 12.644], [4.252, 9.259, 17.223], [7.041, 2.251, 14.581], [6.56, 2.884, 18.858], [7.44, 5.257, 16.736], [3.631, 2.637, 17.082], [9.378, 6.044, 15.003], [9.302, 0.825, 17.01], [6.346, 0.775, 17.966], [5.388, 8.556, 14.066], [7.902, 6.002, 12.711], [5.707, 6.023, 13.655], [9.605, 5.127, 13.048], [1.86, 10.427, 10.818]]}, "run_times": ["melt and quench of 2 cells with the learned potential PET-MAD, 64 runs (161 atoms): 2,740 to 5,607 s each on 4 vCPUs (AMD EPYC, Intel Xeon).", "r²SCAN relaxation, 128 runs (161 atoms): 110 to 922 s each on 16 vCPUs (AMD EPYC, Intel Xeon).", "HSE06 single point, 4 runs (161 atoms): 529 to 701 s each on 16 vCPUs (AMD EPYC, Intel Xeon)."]}